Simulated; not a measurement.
{"material": "amorphous Ga₀.₆In₀.₄O₁.₅ on GaN", "family": "amorphous insulators on GaN and silicon carbide", "design": {"channel": "GaN", "host": "Ga", "guest": "In", "share": 0.4, "nitrogen": 0}, "what": "one periodic stack of amorphous Ga₀.₆In₀.₄O₁.₅ and GaN(0001), with two interfaces", "formula": "Ga150In20H18N120O84", "method": "Quenched from the melt with the learned potential PET-MAD, and partly relaxed in r²SCAN with the channel's inner planes held. The barriers use this stack's line-up, HSE06 edges for the channel, and dielectric-dependent PBE0 edges for the vibrating glass. The channel is two mirrored halves, whose backs are capped with hydrogen and face each other across a gap.", "check_against_measurements": {"summary": "Barriers for holes were compared with 18 photoemission values from three groups, mostly of simple oxides on GaN. A change of insulator within one group's values was 0.63 eV off, against 1.03 eV for predicting no change, but among the metal oxides alone it was hardly better than predicting no change. Barriers for electrons failed the same check (1.6 eV off, no better than no change), and oxynitrides, the interface's own dipole and the other properties are unchecked.", "properties": {"barrier for holes": {"bar": "missed, with an error in a change of 0.63 eV, where 0.5 was allowed and predicting no change gives 1.03", "least_change_taken_as_resolved": "0.65 eV"}}, "failed": {"barrier for electrons": "an error in a change of 1.63 eV, against a bar of 0.50 and 1.60 for predicting no change"}}, "known_limit": "Against 12 measured cases on GaN and SiC, ten of this method's conduction edges were within about 0.8 eV, as often high as low. MgO's was about 3 eV too low, and that of an oxide of Al and Ti 1.5 eV too high. So a change in the barrier for electrons between insulators was no better than predicting none.", "caveats": ["By our own rule, a cell is partly crystallised if its cations' strongest Bragg peak is over half a perfect crystal's. Glassy ones have 0.15 to 0.4 of it, and some lie between.", "The hybrid's gaps of these glasses can miss those of real films by about 2 eV either way. Silica's is 9.9 eV against a measured 8.9 (Afanas'ev and Stesmans, 2000), and MgO's barriers on GaN are 2.3 eV for holes and 0.1 for electrons, against a measured 1.2 and 2.8 (Supardan and colleagues, 2019)."], "against_photoemission": "This very pair wasn't compared. In the check's Ga₂O₃ on GaN, the insulator's conduction edge over the channel's valence edge is 0.38 eV below one group's measured value, and the barrier for holes is within 0.1 eV of one group's measured value. This design may miss by another amount.", "quench_ps": 13.8, "partly_crystallised": false, "strongest_bragg_peak_of_the_cations": 0.306, "barriers_ev": {"electrons": -0.54, "holes": 1.013}, "r2scan_gap_at_one_k_point_ev": 2.2, "largest_force_left_ev_angstrom": 0.129, "structure_from_learned_potential": {"lattice_angstrom": [[9.567, 5.524, 0.0], [-9.567, 5.524, 0.0], [0.0, 0.0, 46.266]], "sites_fractional": [["Ga", 0.0001, 0.5004, 0.6044], ["Ga", 0.167, 0.8361, 0.6077], ["Ga", 0.0025, 0.0016, 0.6065], ["Ga", 0.1678, 0.335, 0.6063], ["Ga", 0.3331, 0.6695, 0.6078], ["Ga", 0.333, 0.1677, 0.6071], ["Ga", 0.4969, 0.4998, 0.6083], ["Ga", 0.667, 0.8347, 0.606], ["Ga", 0.4994, 0.0025, 0.6073], ["Ga", 0.6607, 0.3296, 0.6052], ["Ga", 0.8325, 0.6702, 0.6044], ["Ga", 0.8339, 0.1666, 0.6047], ["N", 0.167, 0.6693, 0.5931], ["N", 0.3342, 0.0025, 0.5927], ["N", 0.168, 0.1691, 0.5927], ["N", 0.3328, 0.5029, 0.5931], ["N", 0.5001, 0.8363, 0.593], ["N", 0.4968, 0.3351, 0.5927], ["N", 0.6618, 0.6652, 0.5926], ["N", 0.8348, 0.9995, 0.5922], ["N", 0.6663, 0.1663, 0.5922], ["N", 0.8303, 0.4989, 0.5926], ["N", 0.0017, 0.8346, 0.5919], ["N", 0.0013, 0.3337, 0.5918], ["Ga", 0.1676, 0.6679, 0.5507], ["Ga", 0.3336, 0.0004, 0.5508], ["Ga", 0.167, 0.1669, 0.5506], ["Ga", 0.3335, 0.5007, 0.5509], ["Ga", 0.4999, 0.8339, 0.5508], ["Ga", 0.4989, 0.3337, 0.5506], ["Ga", 0.6652, 0.666, 0.5505], ["Ga", 0.8338, 0.9995, 0.5503], ["Ga", 0.6661, 0.1661, 0.5502], ["Ga", 0.8327, 0.4997, 0.5502], ["Ga", 0.001, 0.8339, 0.5503], ["Ga", 0.0006, 0.3332, 0.5499], ["N", 0.0, 0.5, 0.5365], ["N", 0.1667, 0.8333, 0.5365], ["N", 0.0, 0.0, 0.5365], ["N", 0.1667, 0.3333, 0.5365], ["N", 0.3333, 0.6667, 0.5365], ["N", 0.3333, 0.1667, 0.5365], ["N", 0.5, 0.5, 0.5365], ["N", 0.6667, 0.8333, 0.5365], ["N", 0.5, 0.0, 0.5365], ["N", 0.6667, 0.3333, 0.5365], ["N", 0.8333, 0.6667, 0.5365], ["N", 0.8333, 0.1667, 0.5365], ["Ga", 0.0, 0.5, 0.4942], ["Ga", 0.1667, 0.8333, 0.4942], ["Ga", 0.0, 0.0, 0.4942], ["Ga", 0.1667, 0.3333, 0.4942], ["Ga", 0.3333, 0.6667, 0.4942], ["Ga", 0.3333, 0.1667, 0.4942], ["Ga", 0.5, 0.5, 0.4942], ["Ga", 0.6667, 0.8333, 0.4942], ["Ga", 0.5, 0.0, 0.4942], ["Ga", 0.6667, 0.3333, 0.4942], ["Ga", 0.8333, 0.6667, 0.4942], ["Ga", 0.8333, 0.1667, 0.4942], ["N", 0.1667, 0.6667, 0.4803], ["N", 0.3333, 1.0, 0.4803], ["N", 0.1667, 0.1667, 0.4803], ["N", 0.3333, 0.5, 0.4803], ["N", 0.5, 0.8333, 0.4803], ["N", 0.5, 0.3333, 0.4803], ["N", 0.6667, 0.6667, 0.4803], ["N", 0.8333, 1.0, 0.4803], ["N", 0.6667, 0.1667, 0.4803], ["N", 0.8333, 0.5, 0.4803], ["N", 0.0, 0.8333, 0.4803], ["N", 1.0, 0.3333, 0.4803], ["Ga", 0.1667, 0.6667, 0.438], ["Ga", 0.3333, 1.0, 0.438], ["Ga", 0.1667, 0.1667, 0.438], ["Ga", 0.3333, 0.5, 0.438], ["Ga", 0.5, 0.8333, 0.438], ["Ga", 0.5, 0.3333, 0.438], ["Ga", 0.6667, 0.6667, 0.438], ["Ga", 0.8333, 1.0, 0.438], ["Ga", 0.6667, 0.1667, 0.438], ["Ga", 0.8333, 0.5, 0.438], ["Ga", 0.0, 0.8333, 0.438], ["Ga", 1.0, 0.3333, 0.438], ["N", 0.0, 0.5, 0.4242], ["N", 0.1667, 0.8333, 0.4242], ["N", 0.0, 0.0, 0.4242], ["N", 0.1667, 0.3333, 0.4242], ["N", 0.3333, 0.6667, 0.4242], ["N", 0.3333, 0.1667, 0.4242], ["N", 0.5, 0.5, 0.4242], ["N", 0.6667, 0.8333, 0.4242], ["N", 0.5, 0.0, 0.4242], ["N", 0.6667, 0.3333, 0.4242], ["N", 0.8333, 0.6667, 0.4242], ["N", 0.8333, 0.1667, 0.4242], ["Ga", 0.0, 0.5, 0.3819], ["Ga", 0.1667, 0.8333, 0.3819], ["Ga", 0.0, 0.0, 0.3819], ["Ga", 0.1667, 0.3333, 0.3819], ["Ga", 0.3333, 0.6667, 0.3819], ["Ga", 0.3333, 0.1667, 0.3819], ["Ga", 0.5, 0.5, 0.3819], ["Ga", 0.6667, 0.8333, 0.3819], ["Ga", 0.5, 0.0, 0.3819], ["Ga", 0.6667, 0.3333, 0.3819], ["Ga", 0.8333, 0.6667, 0.3819], ["Ga", 0.8333, 0.1667, 0.3819], ["N", 0.1667, 0.6667, 0.3681], ["N", 0.3333, 1.0, 0.3681], ["N", 0.1667, 0.1667, 0.3681], ["N", 0.3333, 0.5, 0.3681], ["N", 0.5, 0.8333, 0.3681], ["N", 0.5, 0.3333, 0.3681], ["N", 0.6667, 0.6667, 0.3681], ["N", 0.8333, 1.0, 0.3681], ["N", 0.6667, 0.1667, 0.3681], ["N", 0.8333, 0.5, 0.3681], ["N", 0.0, 0.8333, 0.3681], ["N", 1.0, 0.3333, 0.3681], ["H", 0.3333, 1.0, 0.346], ["H", 0.1667, 0.1667, 0.346], ["H", 0.3333, 0.5, 0.346], ["H", 0.5, 0.8333, 0.346], ["H", 0.6667, 0.6667, 0.346], ["H", 0.6667, 0.1667, 0.346], ["H", 0.8333, 0.5, 0.346], ["H", 0.0, 0.8333, 0.346], ["H", 1.0, 0.3333, 0.346], ["Ga", 0.002, 0.497, 0.0011], ["Ga", 0.1693, 0.8352, 0.0011], ["Ga", 0.003, 0.9959, 0.0013], ["Ga", 0.1639, 0.3262, 0.0002], ["Ga", 0.3328, 0.6657, 0.9995], ["Ga", 0.336, 0.1656, 0.001], ["Ga", 0.504, 0.4963, 0.9989], ["Ga", 0.6654, 0.825, 0.9997], ["Ga", 0.4982, 0.9934, 0.9989], ["Ga", 0.6687, 0.325, 0.9998], ["Ga", 0.8388, 0.6633, 0.9998], ["Ga", 0.8285, 0.16, 0.9994], ["N", 0.1663, 0.6659, 0.0145], ["N", 0.3369, 0.0004, 0.0145], ["N", 0.1694, 0.1649, 0.0147], ["N", 0.3356, 0.4969, 0.0122], ["N", 0.5008, 0.8279, 0.0138], ["N", 0.5041, 0.3315, 0.0135], ["N", 0.6702, 0.6612, 0.0134], ["N", 0.8326, 0.9944, 0.0131], ["N", 0.6638, 0.1589, 0.0141], ["N", 0.8331, 0.4945, 0.0133], ["N", 0.9999, 0.8285, 0.0146], ["N", 0.9964, 0.3272, 0.0141], ["Ga", 0.1669, 0.6668, 0.0563], ["Ga", 0.3344, 0.0003, 0.0562], ["Ga", 0.1673, 0.1668, 0.0564], ["Ga", 0.334, 0.4999, 0.0552], ["Ga", 0.5001, 0.8328, 0.0558], ["Ga", 0.5008, 0.3334, 0.0558], ["Ga", 0.6672, 0.666, 0.0557], ["Ga", 0.833, 0.9994, 0.0556], ["Ga", 0.6661, 0.1653, 0.056], ["Ga", 0.8331, 0.4993, 0.0559], ["Ga", 0.0, 0.8326, 0.0564], ["Ga", 0.9992, 0.3322, 0.056], ["N", 0.0, 0.5, 0.07], ["N", 0.1667, 0.8333, 0.07], ["N", 0.0, 0.0, 0.07], ["N", 0.1667, 0.3333, 0.07], ["N", 0.3333, 0.6667, 0.07], ["N", 0.3333, 0.1667, 0.07], ["N", 0.5, 0.5, 0.07], ["N", 0.6667, 0.8333, 0.07], ["N", 0.5, 0.0, 0.07], ["N", 0.6667, 0.3333, 0.07], ["N", 0.8333, 0.6667, 0.07], ["N", 0.8333, 0.1667, 0.07], ["Ga", 0.0, 0.5, 0.1123], ["Ga", 0.1667, 0.8333, 0.1123], ["Ga", 0.0, 0.0, 0.1123], ["Ga", 0.1667, 0.3333, 0.1123], ["Ga", 0.3333, 0.6667, 0.1123], ["Ga", 0.3333, 0.1667, 0.1123], ["Ga", 0.5, 0.5, 0.1123], ["Ga", 0.6667, 0.8333, 0.1123], ["Ga", 0.5, 0.0, 0.1123], ["Ga", 0.6667, 0.3333, 0.1123], ["Ga", 0.8333, 0.6667, 0.1123], ["Ga", 0.8333, 0.1667, 0.1123], ["N", 0.1667, 0.6667, 0.1261], ["N", 0.3333, 1.0, 0.1261], ["N", 0.1667, 0.1667, 0.1261], ["N", 0.3333, 0.5, 0.1261], ["N", 0.5, 0.8333, 0.1261], ["N", 0.5, 0.3333, 0.1261], ["N", 0.6667, 0.6667, 0.1261], ["N", 0.8333, 1.0, 0.1261], ["N", 0.6667, 0.1667, 0.1261], ["N", 0.8333, 0.5, 0.1261], ["N", 0.0, 0.8333, 0.1261], ["N", 1.0, 0.3333, 0.1261], ["Ga", 0.1667, 0.6667, 0.1684], ["Ga", 0.3333, 1.0, 0.1684], ["Ga", 0.1667, 0.1667, 0.1684], ["Ga", 0.3333, 0.5, 0.1684], ["Ga", 0.5, 0.8333, 0.1684], ["Ga", 0.5, 0.3333, 0.1684], ["Ga", 0.6667, 0.6667, 0.1684], ["Ga", 0.8333, 1.0, 0.1684], ["Ga", 0.6667, 0.1667, 0.1684], ["Ga", 0.8333, 0.5, 0.1684], ["Ga", 0.0, 0.8333, 0.1684], ["Ga", 1.0, 0.3333, 0.1684], ["N", 0.0, 0.5, 0.1822], ["N", 0.1667, 0.8333, 0.1822], ["N", 0.0, 0.0, 0.1822], ["N", 0.1667, 0.3333, 0.1822], ["N", 0.3333, 0.6667, 0.1822], ["N", 0.3333, 0.1667, 0.1822], ["N", 0.5, 0.5, 0.1822], ["N", 0.6667, 0.8333, 0.1822], ["N", 0.5, 0.0, 0.1822], ["N", 0.6667, 0.3333, 0.1822], ["N", 0.8333, 0.6667, 0.1822], ["N", 0.8333, 0.1667, 0.1822], ["Ga", 0.0, 0.5, 0.2245], ["Ga", 0.1667, 0.8333, 0.2245], ["Ga", 0.0, 0.0, 0.2245], ["Ga", 0.1667, 0.3333, 0.2245], ["Ga", 0.3333, 0.6667, 0.2245], ["Ga", 0.3333, 0.1667, 0.2245], ["Ga", 0.5, 0.5, 0.2245], ["Ga", 0.6667, 0.8333, 0.2245], ["Ga", 0.5, 0.0, 0.2245], ["Ga", 0.6667, 0.3333, 0.2245], ["Ga", 0.8333, 0.6667, 0.2245], ["Ga", 0.8333, 0.1667, 0.2245], ["N", 0.1667, 0.6667, 0.2384], ["N", 0.3333, 1.0, 0.2384], ["N", 0.1667, 0.1667, 0.2384], ["N", 0.3333, 0.5, 0.2384], ["N", 0.5, 0.8333, 0.2384], ["N", 0.5, 0.3333, 0.2384], ["N", 0.6667, 0.6667, 0.2384], ["N", 0.8333, 1.0, 0.2384], ["N", 0.6667, 0.1667, 0.2384], ["N", 0.8333, 0.5, 0.2384], ["N", 0.0, 0.8333, 0.2384], ["N", 1.0, 0.3333, 0.2384], ["H", 0.3333, 1.0, 0.2604], ["H", 0.1667, 0.1667, 0.2604], ["H", 0.3333, 0.5, 0.2604], ["H", 0.5, 0.8333, 0.2604], ["H", 0.6667, 0.6667, 0.2604], ["H", 0.6667, 0.1667, 0.2604], ["H", 0.8333, 0.5, 0.2604], ["H", 0.0, 0.8333, 0.2604], ["H", 1.0, 0.3333, 0.2604], ["O", 0.1785, 0.146, 0.6973], ["O", 0.6441, 0.1347, 0.7892], ["O", 0.4191, 0.812, 0.9108], ["O", 0.7719, 0.4758, 0.8532], ["Ga", 0.1652, 0.4871, 0.9455], ["Ga", 0.4859, 0.1454, 0.7896], ["Ga", 0.3077, 0.8319, 0.9391], ["O", 0.2395, 0.8007, 0.8588], ["In", 0.6814, 0.0207, 0.671], ["In", 0.8477, 0.8332, 0.6703], ["Ga", 0.7263, 0.0464, 0.7723], ["O", 0.3483, 0.0226, 0.6908], ["Ga", 0.1699, 0.0025, 0.6674], ["Ga", 0.0819, 0.9796, 0.8301], ["Ga", 0.7153, 0.4829, 0.8897], ["O", 0.0855, 0.2808, 0.8625], ["O", 0.1954, 0.0139, 0.862], ["In", 0.1623, 0.8578, 0.7759], ["O", 0.8905, 0.467, 0.8031], ["O", 0.8221, 0.9832, 0.6965], ["Ga", 0.7433, 0.3316, 0.8256], ["O", 0.0056, 0.7055, 0.7504], ["O", 0.8454, 0.1704, 0.6446], ["Ga", 0.5133, 0.1824, 0.6716], ["Ga", 0.3651, 0.9073, 0.831], ["In", 0.9672, 0.1278, 0.9367], ["In", 0.2768, 0.4051, 0.8368], ["O", 0.8289, 0.455, 0.9152], ["O", 0.1376, 0.322, 0.961], ["O", 0.3262, 0.2839, 0.8655], ["In", 0.9557, 0.179, 0.824], ["O", 0.1067, 0.3849, 0.8099], ["O", 0.7447, 0.3738, 0.7423], ["Ga", 0.19, 0.0314, 0.9417], ["O", 0.1852, 0.8705, 0.962], ["O", 0.3528, 0.9147, 0.7554], ["In", 0.8174, 0.8425, 0.8794], ["O", 0.9631, 0.0149, 0.8546], ["O", 0.6429, 0.686, 0.8134], ["O", 0.1222, 0.7151, 0.9159], ["In", 0.3302, 0.8322, 0.6746], ["Ga", 0.6859, 0.8436, 0.7227], ["O", 0.4191, 0.2274, 0.7642], ["O", 0.1216, 0.1115, 0.9136], ["In", 0.8155, 0.8041, 0.7857], ["Ga", 0.2448, 0.2151, 0.7792], ["O", 0.703, 0.6399, 0.9029], ["Ga", 0.9595, 0.6061, 0.9367], ["O", 0.6004, 0.8696, 0.7556], ["O", 0.7979, 0.1367, 0.9597], ["O", 0.5471, 0.3249, 0.9043], ["O", 0.9612, 0.7601, 0.8716], ["O", 0.6573, 0.2972, 0.9595], ["Ga", 0.6879, 0.6608, 0.9424], ["O", 0.8429, 0.5688, 0.7014], ["O", 0.0703, 0.5322, 0.8629], ["O", 0.7974, 0.214, 0.8451], ["O", 0.6616, 0.6879, 0.7001], ["O", 0.1522, 0.0345, 0.7557], ["In", 0.3142, 0.3299, 0.674], ["In", 0.4986, 0.6692, 0.6711], ["Ga", 0.3304, 0.4716, 0.7447], ["O", 0.9842, 0.4774, 0.6443], ["In", 0.2851, 0.6624, 0.8814], ["O", 0.1581, 0.6796, 0.7006], ["O", 0.3323, 0.1693, 0.6476], ["O", 0.6437, 0.3247, 0.6454], ["O", 0.3471, 0.1841, 0.9602], ["O", 0.2875, 0.9911, 0.9119], ["O", 0.5727, 0.3068, 0.8138], ["O", 0.1864, 0.8577, 0.647], ["O", 0.1309, 0.1433, 0.8112], ["Ga", 0.128, 0.5117, 0.7158], ["O", 0.7549, 0.5905, 0.7704], ["O", 0.8024, 0.9475, 0.9149], ["Ga", 0.8825, 0.5205, 0.7646], ["O", 0.9329, 0.2778, 0.9148], ["O", 0.5092, 0.5157, 0.7488], ["O", 0.3085, 0.6089, 0.7651], ["O", 0.5208, 0.8423, 0.6954], ["O", 0.1849, 0.289, 0.7497], ["Ga", 0.9954, 0.3266, 0.6599], ["In", 0.8199, 0.4935, 0.6612], ["In", 0.0067, 0.0843, 0.7295], ["O", 0.6448, 0.7849, 0.9601], ["In", 0.3281, 0.1221, 0.7262], ["O", 0.3604, 0.3921, 0.7984], ["O", 0.0301, 0.871, 0.6944], ["O", 0.8487, 0.6635, 0.9584], ["In", 0.569, 0.479, 0.7927], ["O", 0.0165, 0.9933, 0.6457], ["O", 0.8241, 0.0049, 0.7988], ["Ga", 0.5137, 0.3184, 0.9434], ["O", 0.9938, 0.8212, 0.8084], ["O", 0.8473, 0.1522, 0.7428], ["O", 0.153, 0.6906, 0.8031], ["In", 0.6163, 0.9306, 0.9317], ["O", 0.3437, 0.6855, 0.6473], ["O", 0.9742, 0.3555, 0.6983], ["Ga", 0.5458, 0.7577, 0.8321], ["O", 0.1563, 0.3355, 0.6469], ["Ga", 0.1323, 0.5273, 0.7865], ["Ga", 0.6623, 0.0641, 0.8676], ["In", 0.9898, 0.6313, 0.837], ["O", 0.3951, 0.612, 0.8512], ["O", 0.5091, 0.0202, 0.6476], ["O", 0.0291, 0.0077, 0.9625], ["In", 0.4093, 0.1554, 0.8775], ["O", 0.4786, 0.9575, 0.9601], ["O", 0.033, 0.476, 0.7514], ["O", 0.5417, 0.4897, 0.9584], ["O", 0.2891, 0.4964, 0.7056], ["O", 0.0065, 0.4986, 0.9606], ["Ga", 0.0184, 0.7189, 0.7114], ["O", 0.8259, 0.667, 0.6439], ["O", 0.6752, 0.8388, 0.6461], ["In", 0.6482, 0.4926, 0.7233], ["O", 0.8471, 0.8839, 0.7449], ["O", 0.2958, 0.6602, 0.9605], ["O", 0.6678, 0.1824, 0.6937], ["Ga", 0.1409, 0.154, 0.8757], ["O", 0.3159, 0.01, 0.8076], ["O", 0.4585, 0.8347, 0.8098], ["O", 0.4718, 0.4937, 0.6485], ["O", 0.6528, 0.1125, 0.9061], ["O", 0.4842, 0.3114, 0.6984], ["O", 0.4987, 0.0564, 0.8543], ["Ga", 0.7703, 0.2641, 0.9311], ["Ga", 0.0314, 0.3848, 0.8849], ["Ga", 0.805, 0.2698, 0.7221], ["O", 0.1994, 0.4846, 0.9074], ["Ga", 0.1453, 0.8511, 0.8863], ["Ga", 0.4187, 0.8035, 0.7685], ["O", 0.6547, 0.8903, 0.8604]]}, "structure_after_r2scan": {"lattice_angstrom": [[9.567, 5.524, 0.0], [-9.567, 5.524, 0.0], [0.0, 0.0, 46.266]], "sites_fractional": [["Ga", 0.999, 0.5002, 0.6044], ["Ga", 0.166, 0.8362, 0.6075], ["Ga", 0.0013, 0.0012, 0.6066], ["Ga", 0.166, 0.3346, 0.6065], ["Ga", 0.3318, 0.6693, 0.6076], ["Ga", 0.3314, 0.1673, 0.607], ["Ga", 0.4953, 0.4995, 0.6081], ["Ga", 0.6658, 0.8344, 0.6059], ["Ga", 0.4983, 0.0022, 0.6072], ["Ga", 0.6594, 0.3291, 0.6054], ["Ga", 0.8315, 0.6703, 0.6046], ["Ga", 0.8326, 0.1661, 0.6048], ["N", 0.1657, 0.6691, 0.5931], ["N", 0.3334, 0.0025, 0.5927], ["N", 0.1666, 0.169, 0.5928], ["N", 0.331, 0.5023, 0.5931], ["N", 0.4991, 0.8361, 0.593], ["N", 0.4958, 0.3347, 0.5928], ["N", 0.6609, 0.665, 0.5926], ["N", 0.8339, 0.9996, 0.5923], ["N", 0.6654, 0.1663, 0.5922], ["N", 0.829, 0.4987, 0.5927], ["N", 0.0005, 0.8344, 0.592], ["N", 0.9999, 0.3334, 0.5919], ["Ga", 0.1676, 0.668, 0.5507], ["Ga", 0.3335, 0.0005, 0.5507], ["Ga", 0.167, 0.167, 0.5506], ["Ga", 0.3334, 0.5006, 0.5509], ["Ga", 0.4998, 0.8339, 0.5508], ["Ga", 0.4988, 0.3337, 0.5506], ["Ga", 0.6651, 0.666, 0.5505], ["Ga", 0.8337, 0.9995, 0.5503], ["Ga", 0.666, 0.166, 0.5502], ["Ga", 0.8326, 0.4997, 0.5503], ["Ga", 0.001, 0.8339, 0.5503], ["Ga", 0.0006, 0.3332, 0.55], ["N", 0.0, 0.5, 0.5365], ["N", 0.1667, 0.8333, 0.5365], ["N", 0.0, 0.0, 0.5365], ["N", 0.1667, 0.3333, 0.5365], ["N", 0.3333, 0.6667, 0.5365], ["N", 0.3333, 0.1667, 0.5365], ["N", 0.5, 0.5, 0.5365], ["N", 0.6667, 0.8333, 0.5365], ["N", 0.5, 0.0, 0.5365], ["N", 0.6667, 0.3333, 0.5365], ["N", 0.8333, 0.6667, 0.5365], ["N", 0.8333, 0.1667, 0.5365], ["Ga", 0.0, 0.5, 0.4942], ["Ga", 0.1667, 0.8333, 0.4942], ["Ga", 0.0, 0.0, 0.4942], ["Ga", 0.1667, 0.3333, 0.4942], ["Ga", 0.3333, 0.6667, 0.4942], ["Ga", 0.3333, 0.1667, 0.4942], ["Ga", 0.5, 0.5, 0.4942], ["Ga", 0.6667, 0.8333, 0.4942], ["Ga", 0.5, 0.0, 0.4942], ["Ga", 0.6667, 0.3333, 0.4942], ["Ga", 0.8333, 0.6667, 0.4942], ["Ga", 0.8333, 0.1667, 0.4942], ["N", 0.1667, 0.6667, 0.4803], ["N", 0.3333, 1.0, 0.4803], ["N", 0.1667, 0.1667, 0.4803], ["N", 0.3333, 0.5, 0.4803], ["N", 0.5, 0.8333, 0.4803], ["N", 0.5, 0.3333, 0.4803], ["N", 0.6667, 0.6667, 0.4803], ["N", 0.8333, 1.0, 0.4803], ["N", 0.6667, 0.1667, 0.4803], ["N", 0.8333, 0.5, 0.4803], ["N", 0.0, 0.8333, 0.4803], ["N", 1.0, 0.3333, 0.4803], ["Ga", 0.1667, 0.6667, 0.438], ["Ga", 0.3333, 1.0, 0.438], ["Ga", 0.1667, 0.1667, 0.438], ["Ga", 0.3333, 0.5, 0.438], ["Ga", 0.5, 0.8333, 0.438], ["Ga", 0.5, 0.3333, 0.438], ["Ga", 0.6667, 0.6667, 0.438], ["Ga", 0.8333, 1.0, 0.438], ["Ga", 0.6667, 0.1667, 0.438], ["Ga", 0.8333, 0.5, 0.438], ["Ga", 0.0, 0.8333, 0.438], ["Ga", 1.0, 0.3333, 0.438], ["N", 0.0, 0.5, 0.4242], ["N", 0.1667, 0.8333, 0.4242], ["N", 0.0, 0.0, 0.4242], ["N", 0.1667, 0.3333, 0.4242], ["N", 0.3333, 0.6667, 0.4242], ["N", 0.3333, 0.1667, 0.4242], ["N", 0.5, 0.5, 0.4242], ["N", 0.6667, 0.8333, 0.4242], ["N", 0.5, 0.0, 0.4242], ["N", 0.6667, 0.3333, 0.4242], ["N", 0.8333, 0.6667, 0.4242], ["N", 0.8333, 0.1667, 0.4242], ["Ga", 0.0, 0.5, 0.3819], ["Ga", 0.1667, 0.8333, 0.3819], ["Ga", 0.0, 0.0, 0.3819], ["Ga", 0.1667, 0.3333, 0.3819], ["Ga", 0.3333, 0.6667, 0.3819], ["Ga", 0.3333, 0.1667, 0.3819], ["Ga", 0.5, 0.5, 0.3819], ["Ga", 0.6667, 0.8333, 0.3819], ["Ga", 0.5, 0.0, 0.3819], ["Ga", 0.6667, 0.3333, 0.3819], ["Ga", 0.8333, 0.6667, 0.3819], ["Ga", 0.8333, 0.1667, 0.3819], ["N", 0.1667, 0.6667, 0.3681], ["N", 0.3333, 1.0, 0.3681], ["N", 0.1667, 0.1667, 0.3681], ["N", 0.3333, 0.5, 0.3681], ["N", 0.5, 0.8333, 0.3681], ["N", 0.5, 0.3333, 0.3681], ["N", 0.6667, 0.6667, 0.3681], ["N", 0.8333, 1.0, 0.3681], ["N", 0.6667, 0.1667, 0.3681], ["N", 0.8333, 0.5, 0.3681], ["N", 0.0, 0.8333, 0.3681], ["N", 1.0, 0.3333, 0.3681], ["H", 0.3333, 1.0, 0.346], ["H", 0.1667, 0.1667, 0.346], ["H", 0.3333, 0.5, 0.346], ["H", 0.5, 0.8333, 0.346], ["H", 0.6667, 0.6667, 0.346], ["H", 0.6667, 0.1667, 0.346], ["H", 0.8333, 0.5, 0.346], ["H", 0.0, 0.8333, 0.346], ["H", 1.0, 0.3333, 0.346], ["Ga", 0.003, 0.5008, 0.001], ["Ga", 0.1707, 0.8389, 0.0011], ["Ga", 0.0039, 0.9993, 0.0013], ["Ga", 0.1652, 0.33, 0.0002], ["Ga", 0.3338, 0.6693, 0.9994], ["Ga", 0.3372, 0.1691, 0.001], ["Ga", 0.5054, 0.4999, 0.9991], ["Ga", 0.6661, 0.8284, 0.9997], ["Ga", 0.4992, 0.9969, 0.999], ["Ga", 0.6698, 0.3285, 0.9998], ["Ga", 0.8399, 0.6671, 0.9998], ["Ga", 0.8295, 0.1636, 0.9995], ["N", 0.1676, 0.6695, 0.0144], ["N", 0.3381, 0.004, 0.0146], ["N", 0.1706, 0.1683, 0.0146], ["N", 0.3368, 0.5006, 0.0122], ["N", 0.5017, 0.8312, 0.0138], ["N", 0.5054, 0.3348, 0.0135], ["N", 0.6715, 0.6647, 0.0134], ["N", 0.8335, 0.9977, 0.013], ["N", 0.6648, 0.1623, 0.0141], ["N", 0.8341, 0.4981, 0.0132], ["N", 0.0013, 0.832, 0.0146], ["N", 0.9977, 0.3312, 0.014], ["Ga", 0.1669, 0.6672, 0.0562], ["Ga", 0.3346, 0.0006, 0.0563], ["Ga", 0.1674, 0.1671, 0.0564], ["Ga", 0.334, 0.5001, 0.0553], ["Ga", 0.5001, 0.8331, 0.0558], ["Ga", 0.5008, 0.3335, 0.0559], ["Ga", 0.6673, 0.6663, 0.0558], ["Ga", 0.833, 0.9996, 0.0556], ["Ga", 0.666, 0.1655, 0.056], ["Ga", 0.8332, 0.4996, 0.0559], ["Ga", 0.0001, 0.8327, 0.0564], ["Ga", 0.9992, 0.3325, 0.056], ["N", 0.0, 0.5, 0.07], ["N", 0.1667, 0.8333, 0.07], ["N", 0.0, 0.0, 0.07], ["N", 0.1667, 0.3333, 0.07], ["N", 0.3333, 0.6667, 0.07], ["N", 0.3333, 0.1667, 0.07], ["N", 0.5, 0.5, 0.07], ["N", 0.6667, 0.8333, 0.07], ["N", 0.5, 0.0, 0.07], ["N", 0.6667, 0.3333, 0.07], ["N", 0.8333, 0.6667, 0.07], ["N", 0.8333, 0.1667, 0.07], ["Ga", 0.0, 0.5, 0.1123], ["Ga", 0.1667, 0.8333, 0.1123], ["Ga", 0.0, 0.0, 0.1123], ["Ga", 0.1667, 0.3333, 0.1123], ["Ga", 0.3333, 0.6667, 0.1123], ["Ga", 0.3333, 0.1667, 0.1123], ["Ga", 0.5, 0.5, 0.1123], ["Ga", 0.6667, 0.8333, 0.1123], ["Ga", 0.5, 0.0, 0.1123], ["Ga", 0.6667, 0.3333, 0.1123], ["Ga", 0.8333, 0.6667, 0.1123], ["Ga", 0.8333, 0.1667, 0.1123], ["N", 0.1667, 0.6667, 0.1261], ["N", 0.3333, 1.0, 0.1261], ["N", 0.1667, 0.1667, 0.1261], ["N", 0.3333, 0.5, 0.1261], ["N", 0.5, 0.8333, 0.1261], ["N", 0.5, 0.3333, 0.1261], ["N", 0.6667, 0.6667, 0.1261], ["N", 0.8333, 1.0, 0.1261], ["N", 0.6667, 0.1667, 0.1261], ["N", 0.8333, 0.5, 0.1261], ["N", 0.0, 0.8333, 0.1261], ["N", 1.0, 0.3333, 0.1261], ["Ga", 0.1667, 0.6667, 0.1684], ["Ga", 0.3333, 1.0, 0.1684], ["Ga", 0.1667, 0.1667, 0.1684], ["Ga", 0.3333, 0.5, 0.1684], ["Ga", 0.5, 0.8333, 0.1684], ["Ga", 0.5, 0.3333, 0.1684], ["Ga", 0.6667, 0.6667, 0.1684], ["Ga", 0.8333, 1.0, 0.1684], ["Ga", 0.6667, 0.1667, 0.1684], ["Ga", 0.8333, 0.5, 0.1684], ["Ga", 0.0, 0.8333, 0.1684], ["Ga", 1.0, 0.3333, 0.1684], ["N", 0.0, 0.5, 0.1822], ["N", 0.1667, 0.8333, 0.1822], ["N", 0.0, 0.0, 0.1822], ["N", 0.1667, 0.3333, 0.1822], ["N", 0.3333, 0.6667, 0.1822], ["N", 0.3333, 0.1667, 0.1822], ["N", 0.5, 0.5, 0.1822], ["N", 0.6667, 0.8333, 0.1822], ["N", 0.5, 0.0, 0.1822], ["N", 0.6667, 0.3333, 0.1822], ["N", 0.8333, 0.6667, 0.1822], ["N", 0.8333, 0.1667, 0.1822], ["Ga", 0.0, 0.5, 0.2245], ["Ga", 0.1667, 0.8333, 0.2245], ["Ga", 0.0, 0.0, 0.2245], ["Ga", 0.1667, 0.3333, 0.2245], ["Ga", 0.3333, 0.6667, 0.2245], ["Ga", 0.3333, 0.1667, 0.2245], ["Ga", 0.5, 0.5, 0.2245], ["Ga", 0.6667, 0.8333, 0.2245], ["Ga", 0.5, 0.0, 0.2245], ["Ga", 0.6667, 0.3333, 0.2245], ["Ga", 0.8333, 0.6667, 0.2245], ["Ga", 0.8333, 0.1667, 0.2245], ["N", 0.1667, 0.6667, 0.2384], ["N", 0.3333, 1.0, 0.2384], ["N", 0.1667, 0.1667, 0.2384], ["N", 0.3333, 0.5, 0.2384], ["N", 0.5, 0.8333, 0.2384], ["N", 0.5, 0.3333, 0.2384], ["N", 0.6667, 0.6667, 0.2384], ["N", 0.8333, 1.0, 0.2384], ["N", 0.6667, 0.1667, 0.2384], ["N", 0.8333, 0.5, 0.2384], ["N", 0.0, 0.8333, 0.2384], ["N", 1.0, 0.3333, 0.2384], ["H", 0.3333, 1.0, 0.2604], ["H", 0.1667, 0.1667, 0.2604], ["H", 0.3333, 0.5, 0.2604], ["H", 0.5, 0.8333, 0.2604], ["H", 0.6667, 0.6667, 0.2604], ["H", 0.6667, 0.1667, 0.2604], ["H", 0.8333, 0.5, 0.2604], ["H", 0.0, 0.8333, 0.2604], ["H", 1.0, 0.3333, 0.2604], ["O", 0.1762, 0.1456, 0.6974], ["O", 0.6435, 0.1373, 0.7893], ["O", 0.4206, 0.8191, 0.9106], ["O", 0.7709, 0.4793, 0.8535], ["Ga", 0.1657, 0.4928, 0.9454], ["Ga", 0.4855, 0.1479, 0.7901], ["Ga", 0.309, 0.8376, 0.9392], ["O", 0.2401, 0.806, 0.859], ["In", 0.6787, 0.0195, 0.6712], ["In", 0.8452, 0.8323, 0.6707], ["Ga", 0.7241, 0.0469, 0.7726], ["O", 0.3456, 0.0218, 0.691], ["Ga", 0.1679, 0.0022, 0.6674], ["Ga", 0.0814, 0.9825, 0.8306], ["Ga", 0.7159, 0.4887, 0.8899], ["O", 0.0856, 0.2847, 0.8627], ["O", 0.1978, 0.0197, 0.862], ["In", 0.1607, 0.8598, 0.7763], ["O", 0.8881, 0.4695, 0.8034], ["O", 0.8203, 0.9833, 0.6967], ["Ga", 0.7419, 0.3345, 0.826], ["O", 0.0043, 0.7065, 0.7509], ["O", 0.8424, 0.1701, 0.6448], ["Ga", 0.5108, 0.1811, 0.6717], ["Ga", 0.366, 0.9112, 0.8312], ["In", 0.9691, 0.1341, 0.9369], ["In", 0.2759, 0.4087, 0.8371], ["O", 0.8303, 0.4609, 0.9152], ["O", 0.1388, 0.3282, 0.961], ["O", 0.3277, 0.289, 0.8656], ["In", 0.9545, 0.1817, 0.8244], ["O", 0.1059, 0.3861, 0.8096], ["O", 0.743, 0.3747, 0.7423], ["Ga", 0.1916, 0.0369, 0.9418], ["O", 0.1862, 0.8757, 0.962], ["O", 0.3517, 0.916, 0.7556], ["In", 0.8182, 0.8487, 0.8799], ["O", 0.963, 0.0189, 0.8549], ["O", 0.6415, 0.6888, 0.8135], ["O", 0.1236, 0.7207, 0.9159], ["In", 0.3274, 0.8319, 0.6746], ["Ga", 0.6838, 0.8442, 0.723], ["O", 0.4173, 0.2274, 0.7644], ["O", 0.1232, 0.1169, 0.9137], ["In", 0.8156, 0.8065, 0.786], ["Ga", 0.2431, 0.2155, 0.7795], ["O", 0.7042, 0.6461, 0.9031], ["Ga", 0.9609, 0.6117, 0.9366], ["O", 0.5981, 0.8701, 0.7559], ["O", 0.7992, 0.1428, 0.9597], ["O", 0.5476, 0.3308, 0.9043], ["O", 0.9633, 0.7673, 0.8717], ["O", 0.659, 0.3028, 0.9594], ["Ga", 0.6884, 0.6657, 0.9426], ["O", 0.8407, 0.5701, 0.7018], ["O", 0.0712, 0.537, 0.8631], ["O", 0.7977, 0.2188, 0.8457], ["O", 0.6585, 0.6877, 0.7005], ["O", 0.1493, 0.0348, 0.7559], ["In", 0.3123, 0.3296, 0.6742], ["In", 0.4956, 0.6685, 0.6714], ["Ga", 0.3268, 0.4712, 0.7451], ["O", 0.981, 0.4758, 0.6444], ["In", 0.2859, 0.6677, 0.8815], ["O", 0.1552, 0.6792, 0.7007], ["O", 0.3299, 0.1691, 0.6475], ["O", 0.6421, 0.3232, 0.6456], ["O", 0.3487, 0.1891, 0.9603], ["O", 0.2894, 0.9974, 0.9121], ["O", 0.5712, 0.3091, 0.8141], ["O", 0.1846, 0.858, 0.6469], ["O", 0.1284, 0.1445, 0.8114], ["Ga", 0.1247, 0.5115, 0.716], ["O", 0.7533, 0.5926, 0.7708], ["O", 0.8046, 0.9545, 0.9151], ["Ga", 0.8797, 0.5215, 0.7648], ["O", 0.9341, 0.2835, 0.9149], ["O", 0.5058, 0.5163, 0.7489], ["O", 0.3062, 0.6097, 0.7653], ["O", 0.5171, 0.8419, 0.6957], ["O", 0.1822, 0.2877, 0.7499], ["Ga", 0.9928, 0.3258, 0.6601], ["In", 0.8176, 0.4923, 0.6618], ["In", 0.0044, 0.0837, 0.7295], ["O", 0.6459, 0.7903, 0.96], ["In", 0.3251, 0.1209, 0.7266], ["O", 0.358, 0.3925, 0.7987], ["O", 0.0284, 0.8712, 0.6946], ["O", 0.8495, 0.6683, 0.9584], ["In", 0.5666, 0.4807, 0.7928], ["O", 0.0139, 0.9916, 0.6457], ["O", 0.8231, 0.0072, 0.7992], ["Ga", 0.515, 0.3235, 0.9435], ["O", 0.993, 0.8233, 0.8092], ["O", 0.8447, 0.1516, 0.743], ["O", 0.1518, 0.6928, 0.8033], ["In", 0.6176, 0.9365, 0.9317], ["O", 0.3423, 0.6858, 0.6472], ["O", 0.971, 0.3552, 0.6985], ["Ga", 0.5464, 0.7619, 0.8323], ["O", 0.1538, 0.3346, 0.6471], ["Ga", 0.1301, 0.529, 0.7867], ["Ga", 0.6625, 0.0685, 0.8678], ["In", 0.9898, 0.6344, 0.8374], ["O", 0.3951, 0.6165, 0.8513], ["O", 0.5067, 0.0191, 0.6476], ["O", 0.0302, 0.0124, 0.9625], ["In", 0.4108, 0.1608, 0.8775], ["O", 0.4797, 0.9628, 0.9601], ["O", 0.0305, 0.4775, 0.7516], ["O", 0.5443, 0.4944, 0.9587], ["O", 0.2854, 0.4955, 0.706], ["O", 0.0066, 0.5034, 0.9605], ["Ga", 0.0165, 0.7193, 0.7119], ["O", 0.8249, 0.6663, 0.6442], ["O", 0.6724, 0.8378, 0.646], ["In", 0.6454, 0.4928, 0.7236], ["O", 0.8455, 0.8843, 0.745], ["O", 0.2965, 0.6655, 0.9604], ["O", 0.6644, 0.1804, 0.694], ["Ga", 0.1422, 0.1588, 0.8758], ["O", 0.3152, 0.0121, 0.8078], ["O", 0.4593, 0.8384, 0.81], ["O", 0.4686, 0.4936, 0.6484], ["O", 0.6538, 0.1186, 0.9061], ["O", 0.4819, 0.31, 0.6987], ["O", 0.4999, 0.0614, 0.8542], ["Ga", 0.7718, 0.2699, 0.9311], ["Ga", 0.0334, 0.3902, 0.8851], ["Ga", 0.8021, 0.2691, 0.7224], ["O", 0.201, 0.4908, 0.9075], ["Ga", 0.1473, 0.8578, 0.8865], ["Ga", 0.4168, 0.8044, 0.7688], ["O", 0.6556, 0.8953, 0.8605]]}, "definitions": "The barrier for holes is the channel's valence edge less the insulator's, and that for electrons is the insulator's conduction edge less the channel's. By our own rule, the glass's valence edge passes over one filled level for every 20 anions, which in oxides usually puts it 0.2 to 0.7 eV under the highest, and with nitrogen can put it further. Its conduction edge passes over up to as many empty levels that are spread over fewer than ten atoms.", "run_times": ["r²SCAN and HSE06 on the channel's crystal (4 atoms): 11 s on 16 vCPUs (Intel Xeon).", "melt, quench and vibrations of the glass with PET-MAD, 6 runs (120 atoms): 1,058 to 2,500 s each on 4 vCPUs (AMD EPYC, Intel Xeon).", "r²SCAN relaxation of the glass in the DFT code, 6 runs (120 atoms): 243 to 666 s each on 16 vCPUs (Intel Xeon).", "levels of the glass in the DFT code, once with HSE06 and twice with dielectric-dependent PBE0, 6 runs (120 atoms): 557 to 1,065 s each on 16 vCPUs (Intel Xeon).", "melt and quench of the insulator on the channel with PET-MAD, 10 runs (302 atoms): 634 to 1,747 s each on 16 vCPUs (AMD EPYC, Intel Xeon).", "r²SCAN relaxation of the stack in the DFT code, 10 runs (392 atoms): 333 to 2,398 s each on 16 vCPUs (Intel Xeon)."]}